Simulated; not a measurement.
{"property": "capture of carriers at a defect's level", "host": "zinc-blende GaAs", "formula": "GaAs", "space_group": "F-43m", "defect": "As on a site of Ga next to C on a site of As", "symbol": "As_Ga–C_As", "level": "(+1/0)", "series": ["Capture at the levels of As_Ga–C_As in zinc-blende GaAs", "Capture at the (+1/0) level of As_Ga in zinc-blende GaAs, alone and with a neighbouring defect", "Capture at the (+1/0) level of C_As in zinc-blende GaAs, alone and with a neighbouring defect"], "method": "Every value is calculated by DFT, and not measured, in our plane-wave PAW DFT code. Each is under its method's name: the screened hybrid HSE06; DD-r²SCAN, which is r²SCAN with a share of 1/ε∞ = 0.086 of unscreened exact exchange; the middle-range hybrid HISS; or plain r²SCAN, whose gap is too narrow. The cell has 216 sites, on r²SCAN's lattice, with one mean-value k-point and smooth cutoffs centred on 390 eV (HSE06, DD-r²SCAN, HISS and r²SCAN). The defect's runs and the band edges take large frozen cores for As. Each charge's start came from a search of many sites, shapes and spins in r²SCAN and HSE06, on an earlier build. HSE06 relaxed those starts. To find two states that a downhill path joins, one charge's structure is then given the other charge and relaxed. Each method relaxed both states at those spins, and followed each along the line through the minima, with closed shells kept unpolarised. Lower electronic states were searched for at both minima's structures, and not at the other points. The points take a looser SCF tolerance than the default, which moved a test's energy by under 0.2 meV. Where the carrier leaves its orbital on the defect, the difference of the two curves is extended as a straight line. Levels have Kumagai and Oba's correction (Phys. Rev. B 89, 195205), and count from that method's own band edges. The ions beyond the cell are added, as a second vibration that a point charge displaces, to the relaxation energies, Huang–Rhys factors, light, barriers and cross-sections. Cross-sections follow Alkauskas, Yan and Van de Walle (Phys. Rev. B 90, 075202), on each method's anharmonic curves. All take HSE06's electron–phonon coupling with the bands within 26 meV of the edge, uncorrected for the cell's charge, and a point charge's Sommerfeld factor at HSE06's harmonic mean mass. That analysis is by our own code. There is no spin–orbit coupling, dispersion term, vibrational entropy or narrowing of the gap by vibrations.", "lab_check": {"result": "This kind missed most of the marks that were set before it was compared with measurements. Only its levels passed. The figures are HSE06's, mostly for Si, Ge and GaN, and no gate oxide or silicon nitride was checked.", "levels": "Passed in HSE06 and DD-r²SCAN, and missed in the other two. 55 of 57 were found, and missed by 0.13 eV on average (10% of the gap), and by up to 0.67. DD-r²SCAN's missed by 0.13, HISS's by 0.18 and r²SCAN's by 0.28. Differences within a host missed by 0.14 eV, which is 90% of their mean size, though those over 0.2 eV had the right sign in 93% of pairs. The only three in oxides (Ga₂O₃ and ZnO) were all about 0.4 eV too shallow (34 to 71% of their depth). HSE06's gaps of GaN and AlN are 8% too narrow, and the other hybrids' 5 to 16% too wide. Oxides' gaps may be further off.", "relaxation_energies": "Missed. 20 were too large by 0.17 eV on average (53% of the measured mean), as an offset and not a factor, and the other hybrids' were larger still. In GaN about 0.07 eV of that comes from how the measured ones are defined. Changes within a host were good to 28%, and those over 0.1 eV had the right sign in 96% of pairs. Ten phonon energies were 37% too low, largely as they leave out the ions beyond the cell.", "light": "Missed. All 16 energies were too low, by 0.45 eV on average (17%; DD-r²SCAN's missed by 12% and HISS's by 11%) and by up to 1.3 in ZnO, though changes over 0.2 eV within a host all had the right sign. Ten widths in GaN were within 11% on average, but their order was unreliable.", "cross_sections": "Missed badly. 30 of 44 got a value. The 16 that release under three times their relaxation energy were off by a median factor of 10, and by up to 10⁵. The other 14 were off by a median factor of about 6,000, and by up to 10¹⁰ or more, nearly all too low, as were all 7 at attractive centres.", "barriers": "Missed. The cross-sections' own had a value for only 11, which missed by 0.02 eV on average, or as much as their size. Of the 16 classical barriers on the curves, 8 were under 0.1 eV, and the rest were 0.12 to 2.3 eV. So a high barrier or a small cross-section here doesn't show that the real capture is slow."}, "known_error": "A random sample, of 69 levels of 25 defects, was repeated in HSE06 in a cell about twice as large, at one k-point. In gaps over 2 eV the levels moved by 0.3% of the gap on average, the relaxation energies by 1.5% of their mean and the barriers by 5% of theirs. In narrower gaps those were 1.3%, 7% and 27%, the last mostly in a few cases. Cross-sections typically moved under twofold, but at worst by over 10⁵ (in Ge). By the later, fuller set of those repeats, about one in nine distances between the minima, and one in seven Huang–Rhys factors, moved by 10% or more. Searching 26 crossings in all coordinates changed their barriers by about 20% of their mean, and lowered 5 by over 0.1 eV. In a small cell, VASP's HSE06 repeated 172 sums of the two relaxation energies to 0.3% of their mean in the wider gaps, and to 0.5% in the narrower. In one more it ended in another electronic state, and was 55% higher. A barrier that rests on an extended curve is rough. Searching 61 defects again, with three times the random moves, found a lower state at 7 of their 183 stable charges (4%).", "definitions": "Q is the mass-weighted distance along the straight line from the higher charge's minimum (x = 0) to the lower's (x = 1). A charge's relaxation energy is its energy at the other's structure above its own minimum. Its phonon energy is from the cell's curvature along Q about that minimum, and its Huang–Rhys factor counts the phonons in its relaxation. A barrier on the curves is the least classical energy at which the two states meet, with the carrier at its band's edge. Tunnelling or a crossing off the line can make a real activation energy far lower, and a repulsive centre's field adds to it. Marcus's is (released − λ)²/4λ, for the mean relaxation energy λ, where the two are within twofold. A capture is inverted if it releases more than the final charge's relaxation energy. Light's energies are vertical ones, between the level and that band's edge. They're given where they lie in the gap and both charges keep the carrier on the defect, and don't show that it glows. A width is at half height, for a Gaussian. It takes one vibration along the line for all those in the cell, and so is narrower than they would give wherever soft and stiff ones both take part. A cross-section is for direct capture by many phonons alone, into one final structure, and is the coefficient over √(3kT/m), with the density-of-states mass. It leaves out capture through excited or hydrogen-like states, other vibrations, Auger capture and light, so a real one can be far larger. The carrier is taken to be in its band, though many oxides trap holes by themselves. A host's atom between the sites, with an empty site beside it, has sometimes just swung aside by about 1 Å, with its bonds whole. A small v is a vacancy.", "notes_with_values_in_HSE06_unless_they_name_another_method": ["Some of these results are doubtful; see the notes after them."], "band_gap_eV": {"HSE06": 1.35, "DD-r²SCAN": 1.35, "HISS": 1.72, "r²SCAN": 0.96}, "level_above_valence_band_eV": {"HSE06": 0.74, "DD-r²SCAN": 0.65, "HISS": 0.93, "r²SCAN": 0.44}, "distance_between_the_minima_u½Å": {"HSE06": 2.01, "DD-r²SCAN": 2.03, "HISS": 2.08, "r²SCAN": 1.96}, "longest_move_of_an_atom_Å": {"HSE06": 0.12, "DD-r²SCAN": 0.12, "HISS": 0.12, "r²SCAN": 0.12}, "part_of_each_relaxation_energy_from_ions_beyond_the_cell_eV": 0.01, "states": [{"charge": 1, "net_spin_μB": 0, "structure_in_HSE06": "One As lies 0.35 Å from a 4-fold site of Ga, with 1 C at 2.00 Å and 3 As at 2.51 to 2.52 Å. One C lies on a 4-fold site of As, with 1 As at 2.00 Å and 3 Ga at 2.11 Å. Those two atoms are 2.00 Å apart.", "relaxation_energy_eV": {"HSE06": 0.2, "DD-r²SCAN": 0.2, "HISS": 0.23, "r²SCAN": 0.18}, "phonon_energy_meV": {"HSE06": 20, "DD-r²SCAN": 20, "HISS": 21, "r²SCAN": 19}, "Huang_Rhys_factor": {"HSE06": 9.7, "DD-r²SCAN": 9.7, "HISS": 11.0, "r²SCAN": 8.9}}, {"charge": 0, "net_spin_μB": 1, "structure_in_HSE06": "One As lies 0.42 Å from a 4-fold site of Ga, with 1 C at 2.05 Å and 3 As at 2.58 to 2.62 Å. One C lies on a 4-fold site of As, with 1 As at 2.05 Å and 3 Ga at 2.07 to 2.09 Å. Those two atoms are 2.04 Å apart.", "relaxation_energy_eV": {"HSE06": 0.2, "DD-r²SCAN": 0.2, "HISS": 0.23, "r²SCAN": 0.18}, "phonon_energy_meV": {"HSE06": 19, "DD-r²SCAN": 19, "HISS": 20, "r²SCAN": 19}, "Huang_Rhys_factor": {"HSE06": 9.9, "DD-r²SCAN": 10.0, "HISS": 11.0, "r²SCAN": 9.1}}], "electron_capture": {"reaction": "As_Ga–C_As(+1) + e⁻ → As_Ga–C_As(0)", "centre": "attractive", "energy_released_eV": {"HSE06": 0.61, "DD-r²SCAN": 0.7, "HISS": 0.79, "r²SCAN": 0.52}, "barrier_rests_on_an_extended_curve_in": "HSE06, DD-r²SCAN, HISS and r²SCAN", "barrier_on_the_curves_eV": {"HSE06": 0.26, "DD-r²SCAN": 0.37, "HISS": 0.43, "r²SCAN": 0.19}, "Marcus's_barrier_eV": {"HSE06": 0.21, "DD-r²SCAN": 0.31, "HISS": 0.34, "r²SCAN": 0.16}, "emitted_light_eV": {"HSE06": 0.41, "DD-r²SCAN": 0.5, "HISS": 0.56, "r²SCAN": 0.34}, "its_width_at_0_K_eV": {"HSE06": 0.15, "DD-r²SCAN": 0.15, "HISS": 0.16, "r²SCAN": 0.14}, "absorbed_light_that_frees_the_carrier_eV": {"HSE06": 0.81, "DD-r²SCAN": 0.89, "HISS": 1.02, "r²SCAN": 0.7}, "doubts_on_the_cross_section": "In HSE06 the capture releases over three times its relaxation energy, where one vibration gives far too little, and other routes usually take over. An attractive centre often captures much faster through its hydrogen-like states.", "direct_multiphonon_cross_section_at_300_K_cm²": {"HSE06": 1.4e-16, "DD-r²SCAN": 8.4e-18, "HISS": 1.9e-18, "r²SCAN": 9.4e-16}, "its_range_among_the_hybrids_in_decades": 1.9, "in_HSE06": {"coupling_eV_per_u½Å": 0.047, "coupling_taken_at": "As_Ga–C_As(0)", "Sommerfeld_factor_at_300_K": 3.2, "coefficient_at_300_K_cm³_per_s": 6.8e-09, "cross_section_cm²": {"150 K": 1e-17, "450 K": 6.9e-16}, "its_activation_energy_near_300_K_eV": 0.11}}, "hole_capture": {"reaction": "As_Ga–C_As(0) + h⁺ → As_Ga–C_As(+1)", "centre": "neutral", "energy_released_eV": {"HSE06": 0.74, "DD-r²SCAN": 0.65, "HISS": 0.93, "r²SCAN": 0.44}, "barrier_on_the_curves_eV": {"HSE06": 0.41, "DD-r²SCAN": 0.3, "HISS": 0.62, "r²SCAN": 0.1}, "Marcus's_barrier_eV": {"HSE06": 0.37, "DD-r²SCAN": 0.26, "HISS": 0.54, "r²SCAN": 0.09}, "emitted_light_eV": {"HSE06": 0.54, "DD-r²SCAN": 0.45, "HISS": 0.7, "r²SCAN": 0.26}, "its_width_at_0_K_eV": {"HSE06": 0.15, "DD-r²SCAN": 0.15, "HISS": 0.16, "r²SCAN": 0.14}, "absorbed_light_that_frees_the_carrier_eV": {"HSE06": 0.94, "DD-r²SCAN": 0.85, "HISS": 1.16, "r²SCAN": 0.62}, "doubts_on_the_cross_section": "In HSE06 the capture releases over three times its relaxation energy, where one vibration gives far too little, and other routes usually take over.", "direct_multiphonon_cross_section_at_300_K_cm²": {"HSE06": 1.7e-20, "DD-r²SCAN": 3.4e-19, "HISS": 7.1e-23, "r²SCAN": 7e-17}, "its_range_among_the_hybrids_in_decades": 3.7, "in_HSE06": {"coupling_eV_per_u½Å": 0.004, "coupling_taken_at": "As_Ga–C_As(+1)", "Sommerfeld_factor_at_300_K": 1.0, "coefficient_at_300_K_cm³_per_s": 2.6e-13, "cross_section_cm²": {"150 K": 1.4e-22, "450 K": 2.9e-19}, "its_activation_energy_near_300_K_eV": 0.19}}, "agreement_between_methods": {"the_level_lies": {"in the gap's upper half": "HSE06 and HISS", "in the gap's lower half": "DD-r²SCAN and r²SCAN"}, "the_lower_barrier_on_the_curves_is": {"the electron's": "HSE06 and HISS", "the hole's": "DD-r²SCAN and r²SCAN"}, "the_electron's_capture_is": {"inverted": "HSE06, DD-r²SCAN, HISS and r²SCAN"}, "the_hole's_capture_is": {"inverted": "HSE06, DD-r²SCAN, HISS and r²SCAN"}, "range_of_λ_among_the_hybrids_as_percent_of_its_mean": 14}, "atoms_in_HSE06": {"orbital_that_takes_the_carrier": "By Löwdin's projections at x = 0.5 and one k-point, which can make like atoms differ, it has 16% on As1 (mostly s), 14% on As2 (mostly p), 14% on As3 (mostly p), 10% on As4 (mostly p) and 9% on C1 (mostly p), and 12% on the half of the atoms that is furthest from the defect.", "bonds_and_near_distances_that_change_most_Å_from_+1_to_0": ["As2–As1 2.513 → 2.617", "As3–As1 2.514 → 2.615", "As4–As1 2.517 → 2.581", "Ga5–As2 2.538 → 2.483", "Ga6–As3 2.538 → 2.484", "Ga4–As2 2.501 → 2.457"], "columns": "atom | place at x = 0, in Å from the defect's middle | move to x = 1, in Å | moments at x = 0 and 1, in μB | Bader charges likewise", "nearest_atoms": ["As1 | -0.58 0.58 0.58 | 0.05 -0.05 -0.03 | 0.00 0.09 | 0.37 0.43", "C1 | 0.58 -0.58 -0.58 | 0.06 -0.06 -0.08 | 0.00 0.11 | -1.30 -1.35", "Ga1 | -0.59 -1.82 -1.82 | 0.03 -0.02 -0.03 | 0.00 0.01 | 0.96 0.97", "Ga2 | 1.82 0.59 -1.82 | 0.02 -0.03 -0.03 | 0.00 0.01 | 0.96 0.97", "Ga3 | 1.82 -1.82 0.60 | 0.01 -0.01 -0.04 | 0.00 0.01 | 0.96 0.97", "As2 | 0.65 2.12 2.13 | 0.02 0.07 0.04 | 0.00 0.16 | -0.54 -0.62", "As3 | -2.12 -0.65 2.13 | -0.07 -0.02 0.04 | 0.00 0.16 | -0.54 -0.62", "As4 | -2.13 2.13 -0.65 | -0.01 0.01 -0.01 | 0.00 0.10 | -0.54 -0.62", "Ga4 | 2.09 3.61 0.72 | 0.00 0.01 0.03 | 0.00 0.01 | 0.80 0.81", "Ga5 | -0.82 3.59 3.59 | 0.03 0.01 0.01 | 0.00 0.02 | 0.81 0.81", "Ga6 | -3.59 0.82 3.59 | -0.01 -0.03 0.01 | 0.00 0.02 | 0.81 0.81"]}, "curves_in_HSE06": {"columns": "x | Q in u½Å | the cell's energy in eV above its own minimum, of As_Ga–C_As(+1) | of As_Ga–C_As(0). Brackets mark a point that the curve leaves out, as one charge's electrons are changing their state there or before it, and a dash one that wasn't obtained.", "points": ["-3.39 | -6.81 | 2.617 | –", "-2.54 | -5.11 | 1.416 | (2.271)", "-1.71 | -3.44 | 0.616 | (1.350)", "-0.86 | -1.72 | 0.148 | 0.633", "0.00 | 0.00 | 0.000 | 0.183", "0.25 | 0.50 | 0.012 | 0.103", "0.50 | 1.01 | 0.047 | 0.045", "0.75 | 1.51 | 0.106 | 0.011", "1.00 | 2.01 | 0.186 | 0.000", "1.88 | 3.78 | 0.631 | 0.137", "2.84 | 5.71 | 1.387 | 0.594", "3.84 | 7.73 | (2.413) | 1.392", "4.91 | 9.88 | (3.616) | 2.591"]}, "host_crystal": {"primitive_cell_Å": ["2.8340 -2.8341 0.0000", "-2.8340 0.0000 -2.8340", "2.8340 2.8341 0.0000"], "supercell_matrix": [[3, 6, 3], [3, 0, 3], [3, 0, -3]], "nearest_image_Å": 17, "means_over_directions_in_r²SCAN": {"optical_permittivity": 11.67, "static_permittivity": 13.6, "mean_longitudinal_optical_phonon_meV": 36}, "masses_of_one_band_and_valley_in_HSE06": {"electron": {"density_of_states": 0.061, "harmonic_mean": 0.061}, "hole": {"density_of_states": 0.58, "harmonic_mean": 0.13}}}, "notes_on_the_results": {"notes_with_values_in_HSE06_unless_they_name_another_method": ["In this host bonds that should be equal can come out slightly unequal. "]}, "run_times": ["HSE06 relaxation and search for lower electronic states in our DFT code, 3 runs (216 atoms): 31 to 42 s each on one H100.", "HSE06 in our DFT code: both charges' relaxations, the points of both curves, and the searches for lower electronic states (216 atoms): 334 s on one H100.", "HSE06 relaxation of the perfect supercell, and band edges in the primitive cell, in our DFT code (216 atoms): 14 s on one H200.", "HSE06 electron–phonon couplings with the band edges in our DFT code (216 atoms): 296 s on one H100.", "DD-r²SCAN in our DFT code: both charges' relaxations, the points of both curves, and the searches for lower electronic states (216 atoms): 359 s on one H100.", "DD-r²SCAN relaxation of the perfect supercell, and band edges in the primitive cell, in our DFT code (216 atoms): 16 s on one H200.", "HISS in our DFT code: both charges' relaxations, the points of both curves, and the searches for lower electronic states (216 atoms): 382 s on one H100.", "HISS relaxation of the perfect supercell, and band edges in the primitive cell, in our DFT code (216 atoms): 31 s on one H200.", "r²SCAN in our DFT code: both charges' relaxations, the points of both curves, and the searches for lower electronic states (216 atoms): 2,421 s on 32 vCPUs (AMD EPYC 9755).", "r²SCAN relaxation of the perfect supercell, and band edges in the primitive cell, in our DFT code (216 atoms): 43 s on 32 vCPUs (Intel Xeon)."]}